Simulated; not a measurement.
{"formula": "Zn3BeTe4", "space_group": "I-42m", "property": "point defect", "of": {"defect": "N on Te's site"}, "method": {"name": "r²SCAN+rVV10 supercell at one k-point, searched from several starting structures in PBEsol, corrected for its size, and set against HSE06's band edges", "program": "VASP 6.6.1, with our DFT code for the band edges and the permittivity, and pydefect 0.10.1 for the correction", "known_error": "Twenty-four acceptors' levels were 0.26 eV from measured ones on average, and mostly too deep; formation energies were 0.5 eV off for Schottky and Frenkel pairs, nearly all in halides, and a like calculation of neutral oxygen vacancies was 0.8 eV off."}, "notes": ["Charges from +1 to −1 were calculated, in a supercell of 48 atoms whose images lie 11.2 Å apart. There, at one mean-value k-point, away from Γ, VASP relaxed nine defect structures with PBEsol, and then, with r²SCAN+rVV10, the best at each charge that the defect held. A relaxation stops, often at its first step in the second functional, once it is predicted to gain under 4 meV more in the first or 8 meV in the second, and that gain is counted. One that runs out of steps may have up to 50 meV left. The size correction (after Kumagai and Oba) uses a static permittivity of 9.8 to 9.9 by axis.", "N₂ is taken as no richer than at 1000 K and 1 bar, and all else is at 0 K.", "The remaining notes are on the crystal's structure and ground state.", "The gap in r²SCAN+rVV10 is typically 20 to 30% too narrow, by our tests.", "With spin–orbit coupling a gap in r²SCAN+rVV10 is usually too narrow, so it needn't be nearer the real one than the gap without."], "caution": "Some of these results are doubtful; see the notes after them.", "structure": {"cell": {"a": 5.972, "c": 11.918}, "sites": [["Zn", "2a", 0, 0, 0], ["Zn", "4d", 0, 0.5, 0.25], ["Be", "2b", 0, 0, 0.5], ["Te", "8i", 0.2368, 0.2368, 0.3802]], "relaxed_in": "r²SCAN+rVV10", "starting_structure": "a calculated one from the Alexandria database"}, "values": {"host_band_gap_eV": 2.78, "stable_charges": [0, -1], "transition_levels": [{"charges": "0/-1", "above_valence_band_eV": 0.07, "below_conduction_band_eV": 2.71, "kind": "shallow acceptor"}], "formation_energy_with_fermi_level_at_valence_band_top_eV": {"0": 3.97, "-1": 4.04}, "formation_energy_with_fermi_level_in_mid_gap_eV": 2.65, "growth_for_these_energies": {"favours_the_defect": "most", "chemical_potentials_from_elements_at_0_K_eV": {"N": -1.77, "Te": 0.0}, "in_equilibrium_with": ["the phases into which the crystal would decompose, in its place", "elemental Te", "solid BeTe from the Materials Project", "solid Be₃N₂ from the Materials Project"]}}, "ground_state": {"method": "r²SCAN+rVV10", "program": "our DFT code", "energy_above_hull_meV_per_atom": 6, "magnetic_order": "none"}, "notes_on_the_results": {"notes": ["Aligned by the mean electrostatic potential, HSE06's valence-band top lies 0.26 eV below r²SCAN+rVV10's, and its conduction-band bottom 0.23 eV above r²SCAN+rVV10's, whose gap is 2.29 eV with the supercell's settings. These values leave out spin–orbit coupling, which narrows the ground state's gap by 0.27 eV. Unless it is said below, a deep level stays put while those edges move, so its depth changes by that edge's shift.", "The level (0/−1) is shallow: no deeper state of its hole was found by a search that began in PBEsol, and a hydrogen-like model with a calculated band mass of 0.48 free-electron masses binds it by roughly 0.068 eV.", "At a charge of −1, it has 1 Be at 1.65 Å and 3 Zn at 2.01 Å, where Te had 1 Be at 2.46 Å and 3 Zn at 2.63 Å, and one Be atom has moved 0.8 Å towards the defect's site.", "These energies put the crystal 6 meV per atom above its competing phases of other formulas, which is within the functional's error, so it is taken as level with them, which narrows the chemical potentials' range or fixes them.", "With the Fermi level at the valence-band top, the formation energy is 4.81 eV at a charge of +1. By these runs that charge is never stable, and in a larger cell the defect may not keep it.", "Only the nearest neighbours are listed, so longer bonds may be left out. HSE06 often makes so wide a gap too narrow, by a few tenths of an eV or, in the widest, by over 2 eV, so levels may lie further from one edge or both than is given, and one just inside the true gap may be missed. The edges' error also passes into the formation energies of charged states, and of those with a shallow or localised carrier."]}, "run_times": {"this_property": ["Our DFT code, r²SCAN single point, 2 runs (8 atoms): 8 s (200 k-points) and 13 s (75 k-points) on 4 vCPUs.", "Our DFT code, r²SCAN single point with band energies, 2 runs (8 atoms, 75 k-points): 8 s (bands at 25 k-points) and 21 s (bands at 49 k-points) on 4 vCPUs.", "Our DFT code, HSE06 single point with band energies (8 atoms, 75 k-points, bands at 4 k-points): 79 s on 16 vCPUs (AMD EPYC).", "Our DFT code, r²SCAN single point with band energies (8 atoms, 5×5×5 k-mesh, bands at 4 k-points): 10 s on 4 vCPUs (AMD EPYC).", "Our DFT code, r²SCAN DFPT Γ-point phonons, permittivity and Born charges with their ground state (8 atoms, 75 k-points, 7×7×7 k-mesh for the density and further k-points of its own for the field's response): 51 s on 16 vCPUs (AMD EPYC).", "pydefect, finite-size charge corrections, 8 runs: 2 to 3 s each on 4 vCPUs (AMD EPYC), summing to 17 s.", "Its runs, timed or not, include those on the perfect crystal, and any on an element, but not those behind its hull of competing phases."]}}